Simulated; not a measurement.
{"material": "amorphous C₅₅H₄₅ at 2.090 g/cm³", "family": "covalent amorphous films", "design": {"base": "C", "second": "H", "second_percent": 45, "third": null, "third_percent": 0, "fourth": null, "fourth_percent": 0, "packing": 88}, "nominal_atomic_percent": {"C": 55.0, "H": 45.0}, "method": "One cell of this glass, which learned potentials quenched from the melt and DFT then relaxed. One cell's values scatter about the glass's. Springs hindered gas molecules from forming while it was hot, and where there is Si they also hinder any O from bonding to C or H. The density is an input. So fast a quench leaves far more dangling bonds than a real film has, and the composition may really crystallise or unmix. VASP then calculated the cells in r²SCAN+rVV10 at one k-point, without spin. A cell counts as relaxed if no force is over 0.15 eV/Å. A learned potential proposes how the ions follow a strain or a field, and directions in which it slides are pinned. That can leave one cell's modulus a fifth too high. The moduli are Voigt's averages, an upper bound. Neighbours are counted within 0.4 Å of the sum of their covalent radii but not across four-membered rings, and their means are over the atoms other than hydrogen. The mean bond length averages each kind of bond's median, and leaves out bonds to hydrogen. The formation energy is from the elements' crystals and molecules, whose runs had their own cutoff and k-meshes, with no correction. The electrons' responses are plain r²SCAN's. The spectrum is of independent electrons on a finer mesh, with the empty bands raised by HSE06's shift. The index is at 633 nm, from ε∞ in a finite field, with that spectrum's dispersion. A defect's absorption can pull a cell's index below √ε∞.", "check_against_measurements": {"summary": "Against measurements on deposited films, at their measured densities, this method's mean error, and its root-mean-square error in a change, were: Young's modulus 15% high and 31% (9 cases, and 4 with no value); index 31% high and 76% (10 cases, and 7 with no value); dielectric constant κ 4% low and 23% (13 cases, and 1 with no value). Over amorphous materials of all sorts, they were 1% high and 2% for 50 bond lengths, and 1% high and 13% for 53 coordination numbers. The index did no better than predicting no change. No formation energy or thermal conductivity was compared.", "properties": {"Young's modulus": {"bar": "missed, with an error in a change of 31%, against a bar of 22% and 143% for predicting no change", "least_change_taken_as_resolved": "37%"}, "dielectric constant κ": {"bar": "missed, with an error in a change of 23%, against a bar of 15% and 40% for predicting no change", "least_change_taken_as_resolved": "27%"}, "mean bond length": {"bar": "missed, with an error in a change of 2.7% among films, against a bar of 2% and 22% for predicting no change", "least_change_taken_as_resolved": "4%"}, "mean coordination number": {"bar": "missed, with an error in a change of 13% (15% among films), against a bar of 10% and 69% for predicting no change", "least_change_taken_as_resolved": "17%"}}, "failed": {"refractive index": "an error in a change of 76%, against a bar of 3.5% and 18% for predicting no change"}}, "atoms_in_the_cell": {"C": 81, "H": 66}, "density_g_per_cm3": 2.09, "youngs_modulus_gpa": 225.91, "mean_coordination": 3.556, "mean_bond_length_angstrom": 1.491, "formation_energy_ev_per_atom": 0.159, "pressure_gpa": 16.514, "bulk_modulus_gpa": 175.488, "shear_modulus_gpa": 87.872, "hse06_gap_between_levels_at_gamma_ev": 0.957, "failures": ["It gave no response to a field. The electrons didn't reach self-consistency."], "structure_from_the_learned_potential": {"cubic_cell_side_angstrom": 9.382, "positions_angstrom": {"C": [[6.617, 0.678, 7.093], [1.488, 8.868, 6.614], [7.156, 8.568, 0.623], [7.995, 1.821, 5.307], [1.161, 3.459, 3.277], [0.283, 2.163, 2.98], [4.457, 7.632, 6.107], [7.549, 1.52, 0.364], [2.834, 1.258, 1.546], [3.633, 9.066, 9.269], [7.104, 8.677, 6.901], [7.471, 5.273, 6.273], [7.45, 3.71, 8.584], [4.492, 5.16, 6.205], [9.123, 6.863, 2.477], [2.759, 2.215, 8.025], [6.396, 0.495, 0.284], [5.285, 7.213, 1.368], [0.353, 1.693, 1.55], [1.515, 0.915, 1.172], [0.443, 4.804, 3.417], [7.079, 5.915, 0.499], [0.971, 5.69, 8.348], [1.023, 6.177, 2.981], [4.666, 8.914, 8.278], [8.866, 7.027, 7.09], [4.502, 7.802, 7.505], [5.497, 9.012, 4.306], [2.897, 4.856, 1.757], [1.48, 7.092, 4.109], [7.16, 3.684, 1.556], [6.886, 5.787, 5.177], [7.693, 1.715, 6.866], [6.783, 5.068, 1.59], [2.336, 8.231, 3.58], [0.062, 9.292, 6.448], [7.844, 3.225, 5.081], [1.296, 2.139, 7.799], [5.588, 6.873, 2.808], [2.121, 3.579, 2.043], [1.921, 1.988, 5.303], [4.897, 2.763, 5.766], [5.298, 0.93, 1.265], [2.075, 6.116, 1.89], [4.098, 3.994, 5.59], [4.681, 4.129, 9.36], [7.789, 3.933, 6.254], [9.065, 1.314, 6.231], [6.271, 8.03, 3.508], [6.001, 0.927, 4.216], [7.664, 3.106, 7.355], [9.06, 8.292, 2.306], [9.336, 4.955, 9.15], [7.309, 2.976, 0.351], [1.746, 7.925, 7.801], [1.409, 5.099, 7.04], [1.311, 9.296, 0.283], [5.704, 0.636, 8.3], [5.077, 2.059, 4.409], [4.57, 8.796, 5.308], [2.086, 3.15, 4.415], [8.234, 8.97, 1.483], [8.086, 1.801, 2.905], [8.497, 8.399, 6.737], [3.372, 4.756, 0.296], [4.206, 6.376, 5.614], [0.837, 2.24, 6.369], [3.908, 0.532, 0.956], [7.701, 6.063, 7.479], [3.027, 4.076, 4.673], [6.588, 7.254, 0.63], [7.862, 5.221, 8.753], [7.398, 3.065, 2.752], [6.341, 5.61, 2.802], [2.303, 8.658, 8.977], [7.335, 3.775, 3.935], [3.084, 2.492, 2.092], [8.343, 1.065, 1.556], [0.523, 7.091, 8.163], [6.769, 5.052, 3.988], [7.498, 1.036, 4.124]], "H": [[0.046, 7.433, 9.079], [2.027, 4.234, 7.173], [2.033, 5.804, 6.51], [3.267, 1.322, 7.677], [2.162, 0.314, 6.713], [2.869, 5.018, 4.189], [5.937, 0.878, 6.281], [9.341, 6.594, 6.214], [3.185, 3.056, 7.498], [3.777, 4.906, 2.404], [2.592, 4.237, 9.147], [2.858, 1.796, 5.79], [1.841, 8.34, 5.749], [6.846, 8.162, 7.815], [5.328, 2.847, 3.706], [0.588, 4.848, 6.386], [0.242, 8.914, 2.979], [3.008, 2.313, 9.067], [1.685, 1.088, 4.759], [2.331, 9.104, 4.212], [8.37, 6.592, 3.225], [4.086, 2.768, 2.346], [4.633, 6.459, 0.958], [3.377, 7.961, 3.484], [5.141, 5.118, 7.066], [0.799, 2.918, 8.348], [3.858, 6.339, 4.606], [8.956, 4.681, 2.788], [7.942, 0.049, 4.165], [0.476, 3.229, 6.174], [0.055, 4.928, 4.424], [5.542, 0.687, 2.303], [4.76, 8.143, 1.374], [4.633, 6.671, 3.284], [4.071, 6.97, 8.047], [5.197, 1.6, 8.378], [6.475, 6.759, 5.254], [0.305, 9.132, 9.333], [1.996, 6.552, 4.89], [2.77, 6.938, 1.966], [0.9, 1.229, 8.213], [5.346, 2.015, 1.255], [5.838, 3.053, 6.21], [8.757, 6.396, 1.58], [3.398, 5.76, 9.261], [1.572, 6.329, 0.963], [6.539, 8.169, 6.139], [0.582, 7.491, 4.584], [5.412, 4.891, 9.129], [4.654, 3.474, 8.503], [2.02, 8.551, 2.598], [4.097, 1.694, 4.114], [6.696, 8.615, 2.714], [4.461, 2.062, 6.467], [6.79, 6.621, 7.653], [7.156, 7.709, 4.045], [0.122, 3.897, 9.09], [0.078, 5.172, 0.817], [4.181, 0.304, 5.774], [2.467, 7.224, 7.423], [1.498, 3.478, 1.163], [0.229, 2.548, 0.885], [1.859, 5.767, 8.922], [8.19, 1.273, 8.895], [0.699, 1.363, 3.57], [5.074, 3.575, 0.808]]}}, "structure_relaxed_by_dft": {"cubic_cell_side_angstrom": 9.382, "positions_angstrom": {"C": [[6.64, 0.676, 7.077], [1.503, 8.917, 6.648], [7.134, 8.546, 0.64], [7.968, 1.815, 5.274], [1.109, 3.472, 3.226], [0.21, 2.182, 2.961], [4.47, 7.63, 6.148], [7.532, 1.488, 0.343], [2.795, 1.264, 1.696], [3.612, 9.155, 9.3], [7.107, 8.703, 6.672], [7.503, 5.307, 6.253], [7.497, 3.704, 8.567], [4.429, 5.152, 6.224], [9.115, 6.87, 2.635], [2.758, 2.284, 7.948], [6.359, 0.492, 0.314], [5.24, 7.187, 1.248], [0.317, 1.722, 1.542], [1.516, 0.976, 1.204], [0.496, 4.821, 3.58], [7.093, 5.893, 0.489], [1.006, 5.742, 8.406], [1.047, 6.199, 3.068], [4.632, 8.956, 8.289], [8.885, 7.053, 7.135], [4.441, 7.813, 7.546], [5.464, 8.969, 4.277], [2.817, 4.871, 1.754], [1.583, 7.132, 4.15], [7.167, 3.669, 1.529], [6.909, 5.833, 5.164], [7.723, 1.722, 6.804], [6.782, 5.055, 1.55], [2.459, 8.212, 3.562], [0.077, 9.305, 6.425], [7.829, 3.239, 5.04], [1.317, 2.29, 7.606], [5.528, 6.841, 2.705], [2.046, 3.6, 2.011], [1.988, 1.83, 5.108], [4.943, 2.767, 5.732], [5.289, 0.962, 1.32], [2.002, 6.13, 1.89], [4.077, 3.95, 5.516], [4.614, 3.917, 0.234], [7.815, 3.957, 6.226], [9.1, 1.327, 6.144], [6.194, 8.0, 3.422], [6.001, 0.86, 4.231], [7.706, 3.123, 7.316], [9.082, 8.286, 2.315], [9.373, 4.978, 9.192], [7.323, 2.96, 0.317], [1.744, 7.968, 7.823], [1.419, 5.152, 7.087], [1.304, 0.009, 0.268], [5.728, 0.623, 8.305], [5.095, 2.003, 4.433], [4.589, 8.769, 5.361], [2.304, 2.867, 4.021], [8.267, 8.943, 1.457], [8.044, 1.787, 2.877], [8.51, 8.411, 6.73], [3.367, 4.717, 0.335], [4.292, 6.338, 5.61], [0.916, 2.246, 6.147], [3.858, 0.645, 1.013], [7.731, 6.074, 7.486], [3.025, 3.983, 4.681], [6.573, 7.253, 0.568], [7.896, 5.206, 8.75], [7.366, 3.062, 2.725], [6.315, 5.607, 2.768], [2.3, 8.736, 8.995], [7.332, 3.799, 3.91], [2.957, 2.494, 2.552], [8.332, 1.052, 1.532], [0.532, 7.14, 8.218], [6.783, 5.102, 3.955], [7.48, 1.007, 4.095]], "H": [[0.055, 7.493, 9.134], [2.18, 4.4, 7.188], [1.854, 5.912, 6.453], [3.266, 1.404, 7.568], [2.134, 0.39, 6.79], [2.498, 4.921, 4.639], [5.912, 0.935, 6.327], [0.006, 6.619, 6.269], [3.287, 3.156, 7.582], [3.657, 4.923, 2.46], [2.604, 4.241, 9.118], [2.909, 1.615, 5.633], [1.918, 8.423, 5.785], [6.557, 7.998, 7.259], [5.336, 2.737, 3.663], [0.576, 4.729, 6.557], [0.291, 8.934, 2.949], [2.849, 2.243, 9.021], [1.691, 0.891, 4.663], [2.623, 9.041, 4.232], [8.463, 6.711, 3.504], [3.994, 2.793, 2.525], [4.605, 6.426, 0.83], [3.449, 7.851, 3.32], [4.877, 5.07, 7.211], [0.844, 3.162, 8.027], [4.007, 6.285, 4.575], [8.913, 4.769, 3.103], [7.964, 0.03, 4.109], [0.59, 3.228, 5.837], [0.281, 4.933, 4.643], [5.514, 0.604, 2.321], [4.708, 8.116, 1.263], [4.556, 6.596, 3.123], [4.002, 6.992, 8.101], [5.255, 1.613, 8.343], [6.506, 6.813, 5.26], [0.305, 9.261, 9.281], [2.128, 6.61, 4.929], [2.701, 6.958, 1.881], [0.849, 1.455, 8.116], [5.393, 2.038, 1.407], [5.879, 3.109, 6.139], [8.665, 6.306, 1.834], [3.523, 5.69, 9.254], [1.417, 6.318, 1.012], [6.8, 8.533, 5.649], [0.715, 7.582, 4.643], [5.327, 4.356, 8.926], [4.441, 2.903, 9.295], [2.055, 8.603, 2.639], [4.123, 1.612, 4.173], [6.578, 8.604, 2.619], [4.521, 2.118, 6.491], [6.819, 6.627, 7.689], [7.104, 7.67, 3.905], [0.201, 3.921, 9.152], [0.066, 5.211, 0.865], [4.287, 0.288, 5.882], [2.447, 7.25, 7.454], [1.583, 3.37, 1.065], [0.187, 2.562, 0.86], [1.894, 5.836, 8.985], [8.158, 1.228, 8.866], [0.618, 1.384, 3.567], [5.082, 3.872, 1.2]]}}, "run_times": ["melt and quenches on learned NEPs in LAMMPS, and an anneal on PET-MAD-S 1.6, 6 runs (146 to 147 atoms): 6,718 to 10,840 s each on 4 vCPUs (AMD EPYC, Intel Xeon).", "r²SCAN+rVV10 relaxation in VASP, 6 runs (146 to 147 atoms): 303 to 1,554 s each on 16 vCPUs (AMD EPYC, Intel Xeon).", "r²SCAN response to a field in VASP, with no result: 2,896 s on 16 vCPUs (AMD EPYC).", "r²SCAN+rVV10 elastic constants in VASP, 6 runs (146 to 147 atoms): 657 to 974 s each on 16 vCPUs (AMD EPYC).", "HSE06 levels in VASP, 4 runs (146 to 147 atoms): 58 to 349 s each on 16 vCPUs (AMD EPYC, Intel Xeon).", "r²SCAN optical spectrum in VASP, 4 runs (146 to 147 atoms): 245 to 394 s each on 16 vCPUs (AMD EPYC, Intel Xeon).", "r²SCAN response to a field in VASP, 3 runs (146 to 147 atoms): 800 to 2,838 s each on 16 vCPUs (AMD EPYC).", "a step, with no result: 2,430 s on 16 vCPUs (Intel Xeon).", "r²SCAN+rVV10 force constants in VASP, 3 runs (146 to 147 atoms): 452 to 676 s each on 16 vCPUs (AMD EPYC)."]}